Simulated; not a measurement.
{"formula": "ScHf2Co9", "space_group": "R-3m", "property": "orbital make-up of the electronic states", "method": {"name": "r²SCAN, with Löwdin's projections of the states", "program": "our DFT code", "known_error": "In our tests on 61 crystals, our DFT code and VASP agreed within 0.05 eV on a centre and 1 point on a share nine times in ten, but another choice of orbitals often changes a share by 10 to 60% of itself, and typically moves a centre by 0.1 eV, or by 0.3 for an early metal's d and 0.7 for a metal's p."}, "notes": ["Our DFT code projects the states on free atoms' orbitals, made orthogonal by Löwdin's method, and our own script averages over energy, so counts and shares are approximate.", "A shell's centre is the mean energy of the middle 80% of its filled states, over all its element's atoms, and its marks are the means around their 10% and 90% points. Its count includes its share of the bonds, so a formally empty shell has one too.", "Energies are from the Fermi level, and states are counted down to −12 eV, or −17 for Sc 3d and Hf 5d. A shell may have gaps between its marks, so its centre is a mean and needn't be a level. Weight in a distant band can pull a mark far out, and the centre too.", "Densities of states are of both spins, and are converged to about 5%, except beside narrow peaks and in dips. Those at the Fermi level are averaged over about 0.1 eV, so beside a steep edge they take in its tail.", "The rest of the states lies in shells that aren't named, such as most elements' outer s, or in no orbital, as between the atoms. Most metals' empty p shells aren't projected on, so their neighbours' counts and shares take in part of that weight.", "The d shell of Sc is wide enough to take in part of the neighbours' states, so its weight in the filled states and at the Fermi level can be too high.", "These states are calculated without spin–orbit coupling, which would split Hf 5d.", "The remaining notes are on the crystal's structure and ground state.", "r²SCAN puts the magnetic metals Cr, Fe and Co too low in energy beside many of their compounds, so one that has been made can seem unstable, most of all where that element is among its competing phases.", "r²SCAN can give a metal moments that are too large, or that the real one lacks, and can choose the wrong order."], "structure": {"cell": {"a": 4.821, "c": 23.574}, "sites": [["Sc", "3a", 0, 0, 0], ["Hf", "6c", 0, 0, 0.1403], ["Co", "3b", 0, 0, 0.5], ["Co", "6c", 0, 0, 0.332], ["Co", "18h", 0.167, 0.833, 0.2496]], "relaxed_in": "r²SCAN", "starting_structure": "a calculated one from the Alexandria database"}, "values": {"filled_shells": {"Sc 3d": {"electrons_per_atom": 1.9, "centre_eV": -2.41, "lower_mark_eV": -4.9, "upper_mark_eV": -0.4}, "Hf 5d": {"electrons_per_atom": 3.2, "centre_eV": -2.84, "lower_mark_eV": -5.1, "upper_mark_eV": -0.7}, "Co 3d": {"electrons_per_atom": 7.8, "centre_eV": -2.69, "lower_mark_eV": -4.5, "upper_mark_eV": -0.9}}, "states_at_the_fermi_level_per_eV_per_atom": 0.98, "mean_states_per_eV_per_atom_in_ranges_from_the_fermi_level": {"−1.5 to 0 eV": 0.88, "−0.3 to 0 eV": 1.1, "0 to 0.3 eV": 1.06, "0 to 1.5 eV": 1.09}, "shares_at_the_fermi_level_percent": {"Co 3d": 76, "Hf 5d": 9, "Sc 3d": 5, "the rest": 10}, "states_at_the_fermi_level_per_eV_per_atom_of_its_element": {"Sc 3d": 0.61, "Hf 5d": 0.54, "Co 3d": 0.99}}, "ground_state": {"method": "r²SCAN", "program": "our DFT code", "energy_above_hull_meV_per_atom": 44, "magnetic_order": "ferromagnetic"}, "notes_on_the_results": {"notes": ["Within 1.5 eV of the Fermi level the density of states, per eV and atom and averaged over about 0.1 eV, is highest (1.34) at +1.10 eV. Within 1.5 eV of the Fermi level it is lowest (0.64) at −0.65 eV."]}, "run_times": {"this_property": ["Our DFT code, r²SCAN single point with density of states (12 atoms, 9×9×9 k-mesh, 16×16×16 k-mesh for the density of states, spin-polarised): 1.9 min on 16 vCPUs (AMD EPYC)."]}}